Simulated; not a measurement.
{"title": "CH₃(g) + H* → CH₄(g), at a surface C atom on H-covered 4H-SiC(000-1)", "sort": "abstraction by a radical", "process": "epitaxy on 4H-SiC from the vapour, or its doping, pretreatment or contamination", "equation": "CH₃(g) + H* → CH₄(g)", "surface": "H-covered 4H-SiC(000-1): the face that ends in C. Each dangling bond bears H. The site is a surface C atom. In the equation, * marks a group on the surface.", "molecules": ["the methyl radical"], "series": [{"series": "abstraction by a radical, as the reaction changes (crystal: 4H-SiC; face: (000-1); cover of the other sites: H; at a surface C atom)", "what_changes": "the reaction", "here": "CH₃(g) + H* → CH₄(g)"}, {"series": "abstraction by a radical, as the face changes (reaction: CH₃(g) + H* → CH₄(g); crystal: 4H-SiC; cover of the other sites: H)", "what_changes": "the face", "here": "(000-1), at a surface C atom"}, {"series": "abstraction by a radical, as the crystal changes (reaction: CH₃(g) + H* → CH₄(g); face: (000-1); cover of the other sites: H)", "what_changes": "the crystal", "here": "4H-SiC, at a surface C atom"}], "method": {"slab": "The slab has 8 atomic layers, and was built at the bulk's r²SCAN+rVV10 lattice constants. Its lowest two layers are held, as is the underside's ending of H. The top's reconstruction and cover were chosen, and weren't tested against others. For this record DFT relaxed all but the 36 held atoms of the slab's 120 (Si₄₈C₄₈H₂₄), in a periodic cell of 10.65 by 10.65 Å at 120° (0.98 nm²) that is 27.5 Å high.", "dft": "Plane-wave PAW DFT in our DFT code, with a cutoff of 510 eV (around which the plane waves fade out), a 2×2 mesh of k-points shifted from Γ by 0.5 and 0.5 of a step, Gaussian smearing of 0.02 eV and a dipole correction. Each gas is one molecule in a box, at the same cutoff. Structures were converged on r²SCAN+rVV10's own forces, to 0.03 eV/Å unless a doubt says otherwise, by our optimiser, in which a learned potential only chooses the next point. Each energy is then a single point with a search for lower electronic states, magnetic ones included. The values in HSE06-D3(BJ), rev-vdW-DF2, RPBE and ωB97M-V are such single points on r²SCAN+rVV10's structures, and not those methods' own minima or saddles. RPBE has no dispersion term, so can put a state that dispersion binds, as it does a large adsorbed molecule, far too high.", "search": "Paths were searched with the potential PET-MAD (PET-MAD-S 1.6, learned from r²SCAN without spin), with D3(BJ) added. From 1 choice of reacting atoms it relaxed 80 poses with the bonds half made, tried to climb from 3 of them to saddles, and drove the bonds from 10 other starts, and found 10 paths, repeats included. One of the lowest paths was then tried in DFT. Each saddle has a negative curvature in DFT, and was followed down on both sides. A lower path, or another reaction altogether, may exist. Any barrier between the gas and the path's start wasn't searched for in DFT.", "clusters": "A value “on a cluster” is the slab's in ωB97M-V, plus the named method's less ωB97M-V's on C2H13Si3, which is cut from each structure around the reacting atoms, with H on its 9 cut bonds. A gas is its own cluster. Those runs are our DFT code's, all-electron and scalar-relativistic, with the functionals in x2c-TZVPPall with added diffuse functions, and with no counterpoise correction. CCSD(T) is on restricted Hartree–Fock orbitals, with a frozen core and frozen natural orbitals, in x2c-TZVPPall, and MP2 adds the step to x2c-QZVPPall with diffuse functions, without extrapolating. Whatever the cluster leaves out, such as most of a molecule's binding by dispersion, stays the hybrid's. As a test of the cut, the change from r²SCAN+rVV10 to ωB97M-V in the barrier differs by 0.00 eV between cluster and slab, or 0% of that value.", "zero_point_terms": "They are harmonic, from the vibrations of 9 atoms at and around the reacting bonds, with all the others held. Each is for r²SCAN+rVV10's own states, and needn't suit a method whose value is between others.", "warnings": "The optimiser's points go through the program's interface for dynamics, which can warn of a trajectory's energy whenever the search jumps to an unrelated structure. A real change of electronic state at a given structure shows against its single point, and is then listed as a doubt."}, "known_errors": ["This sort of step missed our check against measurements. Against 3 measured activation energies for an H atom to take hydrogen from silicon or diamond, with zero-point terms added and the lowest of our mechanisms for each, r²SCAN+rVV10 was off by 0.15 eV on average (131% of their mean size), and too low in each. Most of that error is diamond's, as silicon has almost no barrier.", "In 94 random steps of this kind, a second search with two to four times the tries found a path more than 0.1 eV lower, or one with no barrier, in 6, where barriers averaged 1.0 eV. Six slower ones hadn't ended, and neither search can find a mechanism that wasn't among its routes.", "On our structures, mostly of non-metals, VASP's single points repeated 133 of r²SCAN+rVV10's barriers to 0.008 eV on average (1% of their mean size), and 159 reaction energies to 0.012 eV (1%). A finer k-mesh moved such values by under 0.01 eV on average (under 1%), and by 0.17 eV at most.", "Energies are electronic ones, extrapolated to no smearing, with no zero-point, thermal or entropy terms and no spin–orbit coupling. They hold for this slab and coverage, and the slab's size wasn't varied for this case."], "reacting_bonds": {"site_and_mechanism": "the radical bonds to the H atom", "bonds_to_form": ["C121–H119"], "bonds_to_break": ["C6–H119"]}, "outcome": "One saddle was found on the path.", "values": [{"quantity": "barrier", "definition": "The energy of the saddle less that of the path's start.", "eV": {"r²SCAN+rVV10": 0.3, "CCSD(T) on a cluster": 0.46, "HSE06-D3(BJ)": 0.31, "rev-vdW-DF2": 0.17, "RPBE": 0.34, "ωB97M-V": 0.47}, "agreement": "The slab's 4 methods with dispersion span 0.30 eV, or 100% of r²SCAN+rVV10's value.", "zero_point_term_to_add_eV": {"r²SCAN+rVV10": -0.06}}, {"quantity": "saddle's energy from the gas", "definition": "The energy of the saddle less that of the reactants apart. It's negative where the saddle lies below the gas's level.", "eV": {"r²SCAN+rVV10": 0.2, "CCSD(T) on a cluster": 0.35, "HSE06-D3(BJ)": 0.17, "rev-vdW-DF2": 0.05, "RPBE": 0.38, "ωB97M-V": 0.35}, "agreement": "The slab's 4 methods with dispersion agree on the sign, and span 0.30 eV, or 150% of r²SCAN+rVV10's value. RPBE, without dispersion, has the same sign as r²SCAN+rVV10.", "zero_point_term_to_add_eV": {"r²SCAN+rVV10": -0.03}}, {"quantity": "reverse barrier", "definition": "The energy of the saddle less that of the path's end.", "eV": {"r²SCAN+rVV10": 0.6, "CCSD(T) on a cluster": 0.68, "HSE06-D3(BJ)": 0.63, "rev-vdW-DF2": 0.56, "RPBE": 0.75, "ωB97M-V": 0.71}, "agreement": "The slab's 4 methods with dispersion span 0.15 eV, or 25% of r²SCAN+rVV10's value.", "zero_point_term_to_add_eV": {"r²SCAN+rVV10": -0.16}}, {"quantity": "largest rise", "definition": "Each method's own largest rise from one state to a later one, between the reactants and the products, among the states that it calculated. In r²SCAN+rVV10 it's from the path's start to the saddle.", "eV": {"r²SCAN+rVV10": 0.3, "CCSD(T) on a cluster": 0.46, "HSE06-D3(BJ)": 0.31, "rev-vdW-DF2": 0.17, "RPBE": 0.38, "ωB97M-V": 0.47}, "agreement": "The slab's 4 methods with dispersion span 0.30 eV, or 100% of r²SCAN+rVV10's value.", "zero_point_term_to_add_eV": {"r²SCAN+rVV10": -0.06}}, {"quantity": "adsorption energy", "definition": "The energy of the path's start less that of the reactants apart. It's negative where the gas binds, before it reacts. Only places near the reacting sites were searched.", "eV": {"r²SCAN+rVV10": -0.1, "CCSD(T) on a cluster": -0.11, "HSE06-D3(BJ)": -0.14, "rev-vdW-DF2": -0.12, "RPBE": 0.04, "ωB97M-V": -0.12}, "agreement": "The slab's 4 methods with dispersion agree on the sign, and span 0.04 eV. RPBE, without dispersion, has the opposite sign to r²SCAN+rVV10.", "zero_point_term_to_add_eV": {"r²SCAN+rVV10": 0.03}}, {"quantity": "reaction energy", "definition": "The energy of the products apart less that of the reactants apart. It's negative where the step releases energy. The surface after was relaxed from this path's end, and may not be in its lowest form.", "eV": {"r²SCAN+rVV10": -0.28, "CCSD(T) on a cluster": -0.19, "HSE06-D3(BJ)": -0.29, "rev-vdW-DF2": -0.37, "RPBE": -0.41, "ωB97M-V": -0.21}, "agreement": "The slab's 4 methods with dispersion agree on the sign, and span 0.16 eV, or 57% of r²SCAN+rVV10's value. RPBE, without dispersion, has the same sign as r²SCAN+rVV10.", "zero_point_term_to_add_eV": {"r²SCAN+rVV10": 0.11}}, {"quantity": "reaction energy before anything leaves", "definition": "The energy of the path's end less that of the reactants apart.", "eV": {"r²SCAN+rVV10": -0.41, "CCSD(T) on a cluster": -0.33, "HSE06-D3(BJ)": -0.46, "rev-vdW-DF2": -0.51, "RPBE": -0.37, "ωB97M-V": -0.36}, "agreement": "The slab's 4 methods with dispersion agree on the sign, and span 0.15 eV, or 37% of r²SCAN+rVV10's value. RPBE, without dispersion, has the same sign as r²SCAN+rVV10.", "zero_point_term_to_add_eV": {"r²SCAN+rVV10": 0.13}}, {"quantity": "desorption energy of what leaves", "definition": "The energy of the products apart less that of the path's end. It includes the surface's relaxation afterwards, and no barrier to it was searched for.", "eV": {"r²SCAN+rVV10": 0.13, "CCSD(T) on a cluster": 0.14, "HSE06-D3(BJ)": 0.17, "rev-vdW-DF2": 0.14, "RPBE": -0.04, "ωB97M-V": 0.15}, "agreement": "The slab's 4 methods with dispersion agree on the sign, and span 0.04 eV, or 31% of r²SCAN+rVV10's value. RPBE, without dispersion, has the opposite sign to r²SCAN+rVV10.", "zero_point_term_to_add_eV": {"r²SCAN+rVV10": -0.03}}], "rate_constants": {"about": "log₁₀ of rates in s⁻¹ over one saddle at one site, by harmonic transition-state theory. Each takes its method's energies, and r²SCAN+rVV10's quantum vibrations of the atoms that the zero-point terms cover, with those under 50 cm⁻¹ raised to that. The spread is that of the methods with dispersion. It isn't the whole error, since tunnelling, other paths, anharmonic motion and the other atoms' entropy are left out. None is given where a barrier is too low for the theory, or from a molecule that the method binds by under 3kT. They haven't been checked against measurements, and aren't rates of growth or etching.", "tables": [{"of": "From the gas over the saddle. It's for a free site and an ideal gas at 1 Torr, and holds while adsorbed molecules mostly desorb again. None is given where they would mostly fill the site.", "rates": [{"celsius": 1100, "log10_per_second": {"r²SCAN+rVV10": 3.5, "CCSD(T) on a cluster": 3.0, "HSE06-D3(BJ)": 3.6, "rev-vdW-DF2": 4.1, "RPBE": 2.8, "ωB97M-V": 3.0}, "spread_in_decades": 1.1}, {"celsius": 1350, "log10_per_second": {"r²SCAN+rVV10": 3.8, "CCSD(T) on a cluster": 3.3, "HSE06-D3(BJ)": 3.8, "rev-vdW-DF2": 4.2, "RPBE": 3.2, "ωB97M-V": 3.3}, "spread_in_decades": 0.9}, {"celsius": 1600, "log10_per_second": {"r²SCAN+rVV10": 3.9, "CCSD(T) on a cluster": 3.5, "HSE06-D3(BJ)": 4.0, "rev-vdW-DF2": 4.3, "RPBE": 3.4, "ωB97M-V": 3.5}, "spread_in_decades": 0.8}]}]}, "notes": ["Where two minima follow each other on the path, the saddle between them wasn't located. They can differ in conformation or in bonding.", "In the potential, 10 of the 10 paths that were found reached the product with no saddle."], "states": {"about": "All of these are r²SCAN+rVV10's, unless a key names another method. An atom's number is its place in the cell, and a bonded neighbour is any atom within about 1.3 times the sum of the covalent radii, which at a saddle can be a mere contact. Energies count from the surface before the step, with any arriving gas far away. An imaginary wavenumber is from DFT's curvature along a direction that the optimiser's model gave, so its size is a lower limit. Stiff vibrations are the harmonic ones above 1300 cm⁻¹, of the atoms around the reacting bonds alone. Atoms' moments are Hirshfeld's. A slab's gap and edges are those of the whole thin slab at its k-points, surface states and underside included, so they aren't the material's own. Those points omit Γ, so they can overstate even the slab's gap, and serve only to compare states. Where a molecule has no bound empty level, its LUMO is a state of its box. The dipole is the whole cell's, and is positive where its positive end is on top.", "in_order": [{"state": "the surface before the step", "is": "a minimum", "lengths_Å": {"C6–H119": 1.1}, "stiff_vibrations_per_cm": [2990], "bonded_neighbours_Å": {"C6": "H119 1.10, Si20 1.87, Si17 1.87, Si16 1.87", "H119": "C6 1.10"}, "bader_charges_e": {"C6": -2.19, "H119": 0.0}, "gap_eV": {"r²SCAN+rVV10": 3.24, "HSE06-D3(BJ)": 3.81}, "band_edges_from_the_vacuum_eV": {"r²SCAN+rVV10": {"highest_filled": -4.17, "lowest_empty": -0.93}, "HSE06-D3(BJ)": {"highest_filled": -4.54, "lowest_empty": -0.73}}, "dipole_e_Å": 1.12}, {"state": "the arriving gas", "is": "a molecule of CH₃", "stiff_vibrations_per_cm": [1402, 1403, 3114, 3293, 3294], "bonded_neighbours_Å": {"C121": "H124 1.08, H123 1.08, H122 1.08"}, "bader_charges_e": {"C121": -0.1}, "moments_muB": {"molecule": 1.0, "C121": 0.82}, "homo_lumo_gap_eV": {"r²SCAN+rVV10": 3.84, "HSE06-D3(BJ)": 4.4}}, {"state": "the path's start", "is": "a minimum", "energy_eV": -0.1, "lengths_Å": {"C121–H119": 2.49, "C6–H119": 1.1}, "stiff_vibrations_per_cm": [1398, 1400, 2958, 3116, 3293, 3293], "bonded_neighbours_Å": {"C6": "H119 1.10, Si17 1.87, Si16 1.87, Si20 1.87", "H119": "C6 1.10", "C121": "H122 1.08, H123 1.08, H124 1.08"}, "bader_charges_e": {"C6": -2.21, "H119": 0.02, "C121": -0.1, "sum over the atoms from the gas": 0.0}, "moments_muB": {"cell": 1.0, "C121": 0.78}, "gap_eV": {"r²SCAN+rVV10": 1.98, "HSE06-D3(BJ)": 2.49}, "dipole_e_Å": 1.11}, {"state": "intermediate 1", "is": "a minimum", "energy_eV": -0.1, "lengths_Å": {"C121–H119": 2.49, "C6–H119": 1.1}}, {"state": "the saddle", "is": "a saddle", "energy_eV": 0.2, "lengths_Å": {"C121–H119": 1.42, "C6–H119": 1.28}, "angles_deg": {"C6–H119–C121": 180}, "imaginary_wavenumber_per_cm": 1317, "stiff_vibrations_per_cm": [1418, 1420, 3066, 3209, 3209], "bonded_neighbours_Å": {"C6": "H119 1.28, Si17 1.86, Si20 1.86, Si16 1.86", "H119": "C6 1.28", "C121": "H122 1.08, H124 1.08, H123 1.08"}, "bader_charges_e": {"C6": -2.31, "H119": 0.15, "C121": -0.12}, "moments_muB": {"cell": 1.0, "C121": 0.45, "C6": 0.27}, "gap_eV": {"r²SCAN+rVV10": 1.7, "HSE06-D3(BJ)": 2.33}, "dipole_e_Å": 1.08}, {"state": "the path's end", "is": "a minimum", "energy_eV": -0.41, "lengths_Å": {"C121–H119": 1.09, "C6–H119": 2.5}, "bonded_neighbours_Å": {"C6": "Si17 1.84, Si20 1.84, Si16 1.84", "H119": "C121 1.09", "C121": "H123 1.09, H124 1.09, H122 1.09, H119 1.09"}, "bader_charges_e": {"C6": -2.31, "H119": 0.02, "C121": 0.0}, "moments_muB": {"cell": 1.0, "C6": 0.57}, "gap_eV": {"r²SCAN+rVV10": 1.3, "HSE06-D3(BJ)": 1.94}, "dipole_e_Å": 1.04}, {"state": "the surface after the step", "is": "a minimum", "bonded_neighbours_Å": {"C6": "Si20 1.84, Si16 1.84, Si17 1.84"}, "bader_charges_e": {"C6": -2.32}, "moments_muB": {"cell": 1.0, "C6": 0.59}, "gap_eV": {"r²SCAN+rVV10": 1.31, "HSE06-D3(BJ)": 1.95}, "band_edges_from_the_vacuum_eV": {"r²SCAN+rVV10": {"highest_filled": -4.28, "lowest_empty": -2.97}, "HSE06-D3(BJ)": {"highest_filled": -4.64, "lowest_empty": -2.69}}, "dipole_e_Å": 1.06}, {"state": "the leaving gas", "is": "a molecule of CH₄", "lengths_Å": {"C121–H119": 1.09}, "bonded_neighbours_Å": {"H119": "C121 1.09", "C121": "H122 1.09, H123 1.09, H124 1.09, H119 1.09"}, "bader_charges_e": {"H119": -0.01, "C121": 0.02}, "homo_lumo_gap_eV": {"r²SCAN+rVV10": 9.74, "HSE06-D3(BJ)": 10.18}}]}, "structures": {"about": "Positions in Å of the reacting groups and the atoms that hold them, with the vacuum along +z. The slab is periodic in its plane, so two bonded atoms may be printed a cell apart. The minima and saddles are r²SCAN+rVV10's.", "the path's start": "C6 3.55 3.07 15.64; Si16 4.44 1.54 15.04; Si17 1.78 3.07 15.04; Si20 4.44 4.61 15.04; H119 3.56 3.07 16.74; C121 4.15 3.03 19.16; H122 5.06 3.56 18.93; H123 3.24 3.57 19.33; H124 4.17 1.95 19.21", "the saddle": "C6 3.55 3.08 15.59; Si16 4.44 1.53 15.05; Si17 1.77 3.07 15.05; Si20 4.44 4.62 15.04; H119 3.55 3.08 16.88; C121 3.56 3.07 18.30; H122 4.49 3.59 18.54; H123 2.66 3.62 18.56; H124 3.55 2.02 18.55", "the path's end": "C6 3.55 3.07 15.48; Si16 4.45 1.52 15.05; Si17 1.76 3.07 15.05; Si20 4.45 4.62 15.05; H119 3.50 3.14 17.98; C121 3.51 3.14 19.07; H122 4.41 3.64 19.42; H123 2.64 3.66 19.45; H124 3.50 2.11 19.44"}, "run_times": ["relaxations with the learned potential PET-MAD and D3(BJ) (120 atoms): 24 s on 8 vCPUs (Intel Xeon).", "search for the step's paths with the learned potential PET-MAD and D3(BJ) (124 atoms): 338 s on 16 vCPUs (AMD EPYC).", "r²SCAN+rVV10 relaxation in our DFT code, with the learned potential PET-MAD choosing the steps, 2 runs (119 to 120 atoms): 44 to 146 s each on 16 vCPUs (AMD EPYC).", "r²SCAN+rVV10 single point in our DFT code, with a search for lower electronic states, 6 runs (119 to 124 atoms): 63 to 188 s each on 16 vCPUs (AMD EPYC).", "r²SCAN+rVV10 relaxation of a molecule in our DFT code, with the learned potential PET-MAD choosing the steps, 2 runs (4 to 5 atoms): 15 to 38 s each on 8 vCPUs (AMD EPYC).", "r²SCAN+rVV10 single point of a molecule in our DFT code, with a search for lower electronic states, 2 runs (4 to 5 atoms): 19 to 38 s each on 8 vCPUs (AMD EPYC, Intel Xeon).", "r²SCAN+rVV10 search for saddles and their ends in our DFT code, with the learned potential PET-MAD choosing the steps (124 atoms): 1,071 s on 16 vCPUs (AMD EPYC).", "rev-vdW-DF2 single point of a molecule in our DFT code, with a search for lower electronic states, 2 runs (4 to 5 atoms): 12 s each on 8 vCPUs (AMD EPYC).", "RPBE single point of a molecule in our DFT code, with a search for lower electronic states, 2 runs (4 to 5 atoms): 6 to 8 s each on 8 vCPUs (AMD EPYC).", "HSE06-D3(BJ) single point of a molecule in our DFT code, with a search for lower electronic states, 2 runs (4 to 5 atoms): 10 to 12 s each on 8 vCPUs (AMD EPYC).", "ωB97M-V single point of a molecule in our DFT code, with a search for lower electronic states, 2 runs (4 to 5 atoms): 27 to 61 s each on 8 vCPUs (AMD EPYC, Intel Xeon).", "rev-vdW-DF2 single point in our DFT code, with a search for lower electronic states (120 atoms): 62 s on 16 vCPUs (AMD EPYC).", "RPBE single point in our DFT code, with a search for lower electronic states (120 atoms): 33 s on 16 vCPUs (AMD EPYC).", "HSE06-D3(BJ) single point in our DFT code, with a search for lower electronic states (120 atoms): 14 s on one H200.", "ωB97M-V single point in our DFT code, with a search for lower electronic states (120 atoms): 36 s on one H200.", "rev-vdW-DF2 single points on 4 structures in our DFT code, with a search for lower electronic states (124 atoms): 778 s on 16 vCPUs (Intel Xeon).", "RPBE single points on 4 structures in our DFT code, with a search for lower electronic states (124 atoms): 202 s on 16 vCPUs (AMD EPYC).", "HSE06-D3(BJ) single points on 4 structures in our DFT code, with a search for lower electronic states (124 atoms): 51 s on one H200.", "ωB97M-V single points on 4 structures in our DFT code, with a search for lower electronic states (124 atoms): 161 s on one H200.", "r²SCAN+rVV10 force constants by finite differences in our DFT code, 5 runs (119 to 124 atoms): 207 to 2,439 s each on 16 vCPUs (AMD EPYC, Intel Xeon).", "r²SCAN+rVV10 force constants by finite differences in our DFT code, 2 runs (4 to 5 atoms): 48 to 78 s each on 8 vCPUs (AMD EPYC).", "single points of a molecule or a capped cluster in HSE06-D3(BJ), ωB97M-V, r²SCAN+rVV10, in a triple-zeta basis, in our DFT code, 7 runs (4 to 18 atoms): 3 to 135 s each on 8 vCPUs (AMD EPYC, Intel Xeon).", "CCSD(T) of a molecule or a capped cluster in a triple-zeta basis, with MP2 in a quadruple-zeta one, in our DFT code, 7 runs (4 to 18 atoms): 3 to 804 s each on 8 vCPUs (AMD EPYC, Intel Xeon)."]}